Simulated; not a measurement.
{"formula": "GeV3O9", "space_group": "Cc", "property": "electronic permittivity and Born charges", "method": {"name": "HSE06 perturbation theory, with the ions held, on the structure from r²SCAN+U (U = 1 eV on V), in its magnetic order", "program": "dft", "known_error": "In our tests of HSE06 on 15 magnetic insulators, beside four in which it gave no value or didn't finish, the electronic permittivity was typically 6% from the measured one, and no crystal's mean error was much over 10%, except in two compounds of Eu, whose values were 20 and 51% too high."}, "notes": ["The indices and the reflectance, at normal incidence, hold well below the gap and above the vibrations, and the polarisability is by Clausius and Mossotti's relation. A single permittivity is a mean over directions, and the single index and the reflectance follow from the mean electronic permittivity. The principal indices are listed lowest first, and the birefringence is their spread.", "Tensors have x along a and y in the plane of a and b, and a Born tensor is that of the atom at its site's listed position, with a row for each direction of the field. An element's sites are numbered in the structure's order.", "The structure's stability wasn't tested in HSE06.", "The remaining notes are on the crystal's structure and ground state.", "r²SCAN+U can choose the wrong magnetic order, or give one to a crystal that really has none.", "A U can give moments to a compound with one d electron that really has none, as it does the metal SrVO₃, and VO₂, whose ions really pair."], "caution": "Some of these results are doubtful; see the notes after them.", "structure": {"cell": {"a": 13.851, "b": 6.866, "c": 9.884, "beta": 126.35}, "sites": [["Ge", "4a", 0, 0.2456, 0], ["V", "4a", 0.1199, 0.4023, 0.8116], ["V", "4a", 0.2525, 0.0196, 0.7529], ["V", "4a", 0.3738, 0.3994, 0.6811], ["O", "4a", 0.0108, 0.3586, 0.8379], ["O", "4a", 0.0848, 0.4554, 0.1475], ["O", "4a", 0.144, 0.1157, 0.0877], ["O", "4a", 0.188, 0.1707, 0.8139], ["O", "4a", 0.2508, 0.499, 0.504], ["O", "4a", 0.3257, 0.1645, 0.6955], ["O", "4a", 0.3542, 0.1287, 0.4131], ["O", "4a", 0.4156, 0.4678, 0.3511], ["O", "4a", 0.4866, 0.3719, 0.661]], "relaxed_in": "r²SCAN+U (U = 1 eV on V)", "starting_structure": "a calculated one from the Alexandria database"}, "values": {"electronic_permittivity": 4.14, "refractive_index": 2.04, "principal_refractive_indices": [1.993, 2.045, 2.067], "birefringence": 0.073, "reflectance_below_the_gap": 0.116, "electronic_polarisability_Å3_per_formula_unit": 23.1, "electronic_permittivity_tensor": [[3.99, 0, 0.06], [0, 4.18, 0], [0.06, 0, 4.26]], "born_charges_e": [{"site": "Ge", "mean": 6.09, "tensor": [[6.19, 0.69, -1.55], [-1.38, 6.16, -0.82], [2.12, 1.41, 5.92]]}, {"site": "V1", "mean": 3.71, "tensor": [[4.36, -0.31, -0.01], [0.46, 3.37, -1.26], [-1.2, -0.64, 3.39]]}, {"site": "V2", "mean": 4.86, "tensor": [[4.77, -0.07, 0.59], [0.55, 5.58, -0.04], [-0.77, -0.2, 4.22]]}, {"site": "V3", "mean": 4.37, "tensor": [[4.34, 0.95, 0.11], [-0.18, 4.63, 0.65], [-1.13, -0.55, 4.13]]}, {"site": "O1", "mean": -2.23, "tensor": [[-4.04, -0.84, 0.98], [-0.85, -1.44, 0.49], [0.15, -0.04, -1.23]]}, {"site": "O2", "mean": -2.29, "tensor": [[-1.09, -0.08, 0.25], [0.34, -2.37, -1.32], [0.37, -2.11, -3.41]]}, {"site": "O3", "mean": -2.26, "tensor": [[-1.75, 0.64, -0.77], [1.32, -2.49, 2.04], [-1.19, 1.11, -2.52]]}, {"site": "O4", "mean": -1.92, "tensor": [[-2.4, 1.8, 0.43], [1.79, -2.59, -0.39], [1.09, -1.09, -0.78]]}, {"site": "O5", "mean": -1.33, "tensor": [[-0.93, 0.23, -0.8], [0.12, -0.99, 0.38], [-0.57, 0.9, -2.07]]}, {"site": "O6", "mean": -2.4, "tensor": [[-2.66, -2.47, 0.6], [-2.6, -3.74, 0.52], [1.55, 1.78, -0.81]]}, {"site": "O7", "mean": -2.32, "tensor": [[-1.89, -0.9, -0.99], [-1.13, -2.62, -2.05], [-1.1, -1.26, -2.44]]}, {"site": "O8", "mean": -2.15, "tensor": [[-0.96, 0.15, 0.17], [-0.29, -2.12, 1.33], [0.42, 2.1, -3.37]]}, {"site": "O9", "mean": -2.12, "tensor": [[-3.94, 0.65, 1.0], [0.91, -1.38, -0.44], [0.24, 0.13, -1.03]]}]}, "ground_state": {"method": "r²SCAN+U", "program": "dft", "energy_above_hull_meV_per_atom": 56, "magnetic_order": "ferromagnetic", "kind_of_order_is_decided_in_this_method": false}, "notes_on_the_results": {"notes": ["Where the gap without exact exchange is narrow or closed, as it is here, HSE06's electronic permittivity can be far off.", "The remaining notes are on the crystal's structure and ground state.", "The magnetic order is undecided, since the lowest states are too close to rank with confidence."]}, "run_times": {"this_property": ["HSE06 single point (26 atoms, 24 k-points, spin-polarised): 12 min on 16 vCPUs (AMD EPYC).", "HSE06 DFPT permittivity and Born charges with their ground state (26 atoms, 24 k-points, spin-polarised): 2.0 h on 32 vCPUs (AMD EPYC).", "Together these used 67 vCPU-hours."]}}